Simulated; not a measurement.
{"material": "amorphous Ge₄₈In₁₁S₂₅Se₁₆", "nominal_atomic_percent": {"Ge": 48.0, "In": 11.0, "S": 25.0, "Se": 16.0}, "how_its_cells_were_made": "A learned potential (a NEP) cooled 6 melts of about 100 atoms (starting temperature 1200 K) at 0.7 K/ps, under 0.3 GPa, and another, PET-MAD, annealed them. VASP, in r²SCAN+rVV10 without spin, then relaxed each glass's atoms and volume at 0 K. The melts were cooled under a load, which was chosen to bring six trial glasses near their measured densities. So fast a quench leaves more disorder than a real glass has, and the composition may really crystallise or unmix.", "cell": "Number 4 of 6. One cell's values scatter about the glass's.", "atoms_in_the_cell": {"Ge": 49, "In": 12, "S": 25, "Se": 16}, "structure": {"method": "A learned potential's quench, last relaxed in r²SCAN+rVV10 by our DFT code.", "cubic_cell_side_angstrom": 13.508, "positions_angstrom": {"Ge": [[0.49, 5.12, 3.37], [2.0, 1.34, 1.4], [8.64, 13.01, 3.42], [10.44, 5.6, 8.22], [2.86, 11.01, 4.24], [0.73, 11.98, 3.45], [11.75, 3.1, 12.77], [4.7, 8.51, 9.93], [10.12, 12.54, 5.3], [4.58, 7.83, 7.61], [3.7, 1.09, 10.5], [1.16, 7.39, 2.47], [7.96, 6.66, 5.62], [11.69, 9.9, 10.38], [9.45, 1.31, 1.8], [6.52, 12.91, 4.76], [5.06, 4.48, 12.39], [2.3, 8.54, 4.38], [5.19, 11.48, 3.28], [3.22, 7.25, 1.08], [1.3, 2.31, 8.22], [0.48, 11.67, 1.04], [6.81, 11.83, 7.02], [6.18, 2.43, 7.29], [6.43, 6.17, 7.56], [10.3, 10.36, 12.36], [12.26, 2.51, 8.67], [10.3, 5.88, 5.84], [7.57, 9.05, 5.1], [11.97, 10.29, 0.72], [11.84, 2.14, 1.6], [3.94, 6.53, 11.23], [7.92, 3.32, 4.02], [8.35, 11.76, 13.04], [10.43, 3.89, 4.42], [12.2, 9.34, 6.45], [8.58, 11.07, 1.94], [8.9, 10.71, 6.43], [11.71, 4.5, 2.48], [6.78, 9.58, 2.78], [12.39, 11.5, 5.13], [1.4, 3.88, 1.35], [6.86, 12.37, 9.48], [4.49, 1.16, 0.51], [1.47, 3.96, 10.19], [6.01, 1.79, 4.9], [8.98, 3.84, 9.2], [5.94, 1.19, 9.47], [10.5, 9.83, 8.16]], "In": [[8.56, 5.07, 0.86], [5.52, 8.59, 0.64], [10.46, 1.04, 7.09], [3.68, 4.95, 4.98], [7.99, 7.23, 11.15], [5.53, 11.15, 12.63], [11.61, 6.79, 12.98], [9.21, 1.55, 10.9], [2.0, 7.42, 6.73], [1.42, 11.37, 8.34], [1.29, 9.5, 11.84], [1.82, 0.93, 5.92]], "S": [[5.59, 12.8, 1.46], [11.85, 1.72, 10.91], [2.18, 7.18, 12.48], [3.84, 13.22, 12.26], [9.5, 8.31, 12.9], [3.06, 12.07, 6.28], [4.14, 7.22, 3.95], [10.44, 6.29, 1.85], [2.29, 10.52, 0.43], [9.54, 0.26, 13.25], [1.83, 0.36, 9.48], [7.66, 2.85, 1.67], [12.72, 7.95, 10.91], [6.73, 6.35, 13.26], [13.39, 11.36, 10.66], [13.19, 8.32, 0.82], [0.89, 0.72, 3.51], [0.44, 9.0, 7.89], [1.54, 5.06, 6.22], [11.71, 2.27, 5.15], [7.07, 5.25, 9.62], [5.03, 4.42, 7.16], [6.79, 2.14, 11.32], [3.04, 2.94, 11.62], [8.38, 2.99, 7.08]], "Se": [[9.28, 13.0, 9.3], [13.06, 12.8, 7.08], [0.05, 4.69, 12.75], [6.84, 9.4, 10.36], [3.26, 10.42, 10.2], [2.7, 5.86, 9.31], [11.93, 7.46, 4.99], [6.92, 5.5, 3.75], [0.39, 0.23, 13.44], [9.43, 7.71, 8.78], [12.55, 4.93, 8.99], [10.66, 10.03, 2.66], [3.72, 4.83, 1.08], [5.52, 9.73, 6.32], [9.95, 4.69, 12.08], [3.85, 2.45, 4.13]]}}, "density": {"method": "The volume that VASP's r²SCAN+rVV10 gave after the learned potential's quench.", "known_error": "It was about 4% under the measured density in 32 chalcogenide glasses and films.", "g_per_cm3": 4.72}, "thermal_conductivity": {"method": "Calculated by the harmonic theory of Allen and Feldman, in r²SCAN+rVV10 without spin, by our plane-wave PAW DFT code. That relaxed the cell's atoms again at its volume, to 0.003 eV/Å, and found its force constants by perturbation theory, at 300 eV and Γ. They were interpolated to 4×4×4 wavevectors. The long-ranged forces of the Born charges are left out in this cell, where the filled and empty levels at that k-point, which may be a defect's, lie within 0.5 eV, and the levels there are smeared by 0.05 eV. A mode's diffusivity sums its couplings to the others by the heat flux, and we gave that sum's delta function a Gaussian's standard deviation of 0.52 meV, which is four spacings of the lower half of the modes. The modes have Bose–Einstein statistics, and the structure is frozen at every temperature. Anharmonicity, the long free paths of sound waves, any electrons' heat and a film's interfaces are left out.", "known_error": "It usually reads low, and it failed its check on changes. For about 35 chalcogenide glasses and films at room temperature, it gave a median of about 0.75 of the measured value, and 0.6 to 1.15 for eight in ten. Most bulk selenides read about 0.7, as did Ge₂Sb₂Te₅, the best-measured film, while one laboratory's films and two Te-rich glasses mostly read high. It followed the changes among bulk Ge–Ga–Se glasses, but among like tellurides it did worse than assuming none. Other temperatures are unchecked, and many such glasses soften or crystallise below 600 K.", "at_300_k_w_per_m_k": 0.263, "along_x_y_and_z_at_300_k_w_per_m_k": [0.247, 0.279, 0.263], "by_temperature_w_per_m_k": {"100 K": 0.222, "150 K": 0.245, "200 K": 0.255, "250 K": 0.26, "300 K": 0.263, "400 K": 0.266, "500 K": 0.268, "600 K": 0.268}}, "run_times": ["r²SCAN+rVV10 relaxation, perturbation theory and Allen–Feldman sums in our DFT code (102 atoms): 762 s on 16 vCPUs (AMD EPYC)."]}